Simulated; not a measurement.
{"formula": "La2HfO5", "space_group": "Pnma", "property": "effective masses", "method": {"name": "r²SCAN without spin–orbit coupling or phonons, as the bare bands' conductivity masses, averaged over each edge's carriers at 300 K", "program": "The DFT code and BoltzTraP2 26.3.1", "known_error": "We have no test on bands as narrow as its holes', whose masses depend strongly on the functional, and whose real carriers often hop as small polarons, while in our tests the electrons' masses of 12 semiconductors were 8% off HSE06's."}, "notes": ["A carrier's mass is the harmonic mean over directions.", "The distance to the next band is the least at one k-point, among the states within 0.1 eV of the edge.", "The remaining notes are on the crystal's structure and ground state.", "The gap in r²SCAN is typically 20 to 30% too narrow, by our tests."], "caution": "The crystal's structure or ground state is in some doubt; see the notes after the results.", "values": {"electron_mass_mₑ": 2.1, "electron_masses_by_direction_mₑ": {"along a": 1.0, "along b": 2.8, "along c": 11}, "electron_density_of_states_mass_mₑ": 2.9, "effective_density_of_conduction_states_at_300_K_per_cm3": 1.3e+20, "conduction_bottom_at": "Γ", "distance_to_the_next_conduction_band_eV": 0.0, "hole_mass_mₑ": 4.5, "hole_masses_by_direction_mₑ": {"along c": 2.3, "along a": 6.9, "along b": 11}, "hole_density_of_states_mass_mₑ": 9.5, "effective_density_of_valence_states_at_300_K_per_cm3": 7.3e+20, "valence_top_at": "Γ", "distance_to_the_next_valence_band_eV": 0.0}, "structure": {"cell": {"a": 7.744, "b": 3.899, "c": 16.476}, "sites": [["La", "4c", 0.1156, 0.25, 0.083], ["La", "4c", 0.1339, 0.25, 0.7433], ["Hf", "4c", 0.1211, 0.25, 0.4291], ["O", "4c", 0.2834, 0.25, 0.3322], ["O", "4c", 0.3486, 0.25, 0.498], ["O", "4c", 0.3942, 0.25, 0.6733], ["O", "4c", 0.4097, 0.25, 0.9657], ["O", "4c", 0.4112, 0.25, 0.151]], "relaxed_in": "r²SCAN", "starting_structure": "a calculated one from the Alexandria database"}, "ground_state": {"method": "r²SCAN", "program": "dft", "energy_above_hull_meV_per_atom": 27, "magnetic_order": "none"}, "notes_on_the_results": {"notes": ["The remaining notes are on the crystal's structure and ground state.", "Learned potentials relaxed some other structures of this formula and put them higher, and DFT didn't calculate them, so one may still be lower."]}, "run_times": {"this_property": ["r²SCAN single point with band energies, 6 runs (32 atoms, 20 k-points): from 20 s (bands at 30 k-points) to 95 s (bands at 320 k-points) on 16 vCPUs (AMD EPYC), summing to 5.9 min.", "BoltzTraP2, band interpolation and Boltzmann transport (32 atoms, 14 bands, 506 irreducible k-points): 13 s on 4 vCPUs (AMD EPYC).", "Together these used 96 vCPU-minutes."]}}